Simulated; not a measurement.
{"formula": "C20H36N2O4", "space_group": "P-1", "property": "spin–orbit splittings at the band edges", "method": {"name": "r²SCAN with spin–orbit coupling", "program": "dft", "known_error": "In our tests on 11 semiconductors with no atom heavier than tellurium, r²SCAN's split-off energies were typically 5% under the measured ones (in Carrier and Wei, arXiv:cond-mat/0403409), while its gaps are usually too narrow, and its spin splittings have had only one test against measurement (Sakano et al., arXiv:1205.3005)."}, "notes": ["The bands, and so the gap, were made self-consistent with spin–orbit coupling, with no atom moved.", "The crystal has an inversion, which with time reversal keeps every level twofold, so no band's spins are split.", "Coordinates of k are in the reciprocal axes of the conventional cell.", "The remaining notes are on the crystal's structure and ground state.", "In a crystal of molecules, the gap in r²SCAN+rVV10 was typically 35 to 45% narrower than by G₀W₀ in our tests."], "structure": {"cell": {"a": 5.375, "b": 6.777, "c": 14.37, "alpha": 83.85, "beta": 82.87, "gamma": 75.92}, "sites": [["C", "2i", 0.0177, 0.2374, 0.1996], ["C", "2i", 0.0354, 0.7979, 0.5172], ["C", "2i", 0.0227, 0.011, 0.2157], ["C", "2i", 0.1692, 0.0886, 0.5302], ["C", "2i", 0.1811, 0.6453, 0.8654], ["C", "2i", 0.1822, 0.419, 0.8805], ["C", "2i", 0.2378, 0.6663, 0.2876], ["C", "2i", 0.2459, 0.8895, 0.2694], ["C", "2i", 0.3744, 0.2962, 0.9466], ["C", "2i", 0.4421, 0.5359, 0.3447], ["H", "2i", -0.0185, 0.3051, 0.2674], ["H", "2i", -0.0122, 0.4037, 0.9085], ["H", "2i", 0.0675, 0.6341, 0.5327], ["H", "2i", 0.0355, 0.9477, 0.1476], ["H", "2i", 0.0503, 0.649, 0.3228], ["H", "2i", 0.1608, 1.0091, 0.7462], ["H", "2i", 0.1421, 0.7123, 0.9335], ["H", "2i", 0.2099, 0.2554, 0.1698], ["H", "2i", 0.2201, 0.3539, 0.8122], ["H", "2i", 0.2424, 0.9557, 0.3359], ["H", "2i", 0.2549, 0.5952, 0.2215], ["H", "2i", 0.3041, 0.1608, 0.5558], ["H", "2i", 0.3378, 0.3557, 0.0159], ["H", "2i", 0.3732, 0.6643, 0.8361], ["H", "2i", 0.3647, 0.1359, 0.956], ["H", "2i", 0.4288, 0.9031, 0.2294], ["H", "2i", 0.431, 0.7416, 0.6058], ["H", "2i", 0.4277, 0.6988, 0.0805], ["O", "2i", 0.3943, 0.4019, 0.6228], ["O", "2i", 0.4258, 0.3427, 0.3561], ["N", "2i", 0.2031, 0.8869, 0.547]], "relaxed_in": "r²SCAN+rVV10", "starting_structure": "a measured one from the Crystallography Open Database"}, "values": {"r²SCAN_gap_without_the_coupling_eV": 3.45, "r²SCAN_gap_with_the_coupling_eV": 3.46, "valence_top_at": "near k = (0.42, 0.08, 0.33)", "conduction_bottom_at": "zone-boundary point k = (0, 0.5, 0)", "valence_spin_splitting_meV": 0, "valence_spin_splitting_coefficient_α_eV_Å": 0, "conduction_spin_splitting_meV": 0, "conduction_spin_splitting_coefficient_α_eV_Å": 0}, "ground_state": {"method": "r²SCAN+rVV10", "program": "dft", "energy_above_hull_meV_per_atom": 97, "magnetic_order": "none"}, "notes_on_the_results": {"notes": ["Without the coupling, neither edge is a threefold level that lies clear of the other bands, so no split-off energy is given.", "The remaining notes are on the crystal's structure and ground state.", "Its volume ends 9% smaller than in the measured structure from which it began. The calculation leaves out thermal and zero-point expansion."]}, "run_times": {"this_property": ["r²SCAN single point, 2 runs (62 atoms): 7 s (24 k-points) and 15 s (84 k-points) on 16 vCPUs (AMD EPYC).", "r²SCAN single point with band energies, 2 runs (62 atoms, 24 k-points): 11 s (bands at 52 k-points) and 20 s (bands at 83 k-points) on 16 vCPUs (AMD EPYC).", "r²SCAN+SOC single point with band energies (62 atoms, 24 k-points, with a search for the band edges over many further k-points): 24 s on 16 vCPUs (AMD EPYC).", "Together these used 21 vCPU-minutes."]}}